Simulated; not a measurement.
{"formula": "EuNiAtO6", "space_group": "P312", "property": "band gap", "method": {"name": "HSE06, without phonons or spin–orbit coupling", "program": "dft", "known_error": "In our tests on 44 magnetic insulators of 3d metals, HSE06 missed the measured gap, mostly an edge of absorption, by 0.7 eV on average, and was usually too wide."}, "notes": ["The least direct gap is taken within one spin.", "HSE06's band edges were sought on its k-mesh, at points where the ground state's bands lie at or near their edges, and where its own levels pointed to a narrower gap. So a place that symmetry doesn't fix is usually taken from those bands, and is only rough.", "HSE06 can hold up moments and open a false gap in a compound that is really a metal, as many with one d electron or a mixed valence are.", "Spin–orbit coupling, which is left out, splits a partly filled f shell, and may change this gap markedly.", "Coordinates of k are in the reciprocal axes of the conventional cell.", "The remaining notes are on the crystal's structure and ground state.", "Nearly all the compounds of At from which the hull is built are copies of like elements' compounds, so a missing competing phase is likelier than usual.", "r²SCAN+U can choose the wrong magnetic order, or give one to a crystal that really has none."], "caution": "The crystal's structure or ground state is in some doubt; see the notes after the results.", "structure": {"cell": {"a": 5.258, "c": 5.054}, "sites": [["Eu", "1a", 0, 0, 0], ["Ni", "1d", "1/3", "2/3", 0.5], ["At", "1f", "2/3", "1/3", 0.5], ["O", "6l", 0.3632, 0.0065, 0.721]], "relaxed_in": "r²SCAN+U (U = 2.4 eV on Ni)", "starting_structure": "a guess, made by putting other elements into another crystal's structure, with its cell estimated from like compounds, by learned potentials and a fit to DFT's volumes"}, "values": {"band_gap_eV": 1.88, "gap_type": "indirect", "valence_top_at": "near k = (0.37, 0.25, 0.2)", "conduction_bottom_at": "Γ", "least_direct_gap_eV": 2.05, "least_direct_gap_at": "near k = (0.1, −0.05, 0.08)", "band_gap_with_spin_orbit_eV": null, "sizes_of_the_largest_moments_within_atomic_spheres_μB": {"Eu": 5.92, "Ni": 1.71}}, "ground_state": {"method": "r²SCAN+U", "program": "dft", "energy_above_hull_meV_per_atom": 46, "band_gap_eV": 0.09, "band_gap_with_spin_orbit_eV": 0.1, "magnetic_order": "ferromagnetic"}, "notes_on_the_results": {"notes": ["Both edges belong to the majority spin.", "HSE06 with spin–orbit coupling isn't set up here for magnets. The change that the coupling makes in r²SCAN+U would leave a gap of 1.89 eV, but what it does to this partly filled shell there needn't hold in HSE06.", "The remaining notes are on the crystal's structure and ground state.", "r²SCAN puts Eu's filled 4f levels too high, which narrows the gap of a compound of divalent Eu or closes it, and its volume can be 5% too small. It also binds trivalent Eu too weakly, by about 0.6 eV for each Eu atom beyond its usual error, in our test against measurement. Spin–orbit coupling, left out unless a result names it, is strong in At. In our r²SCAN tests it raised four astatides' formation energies by 0.2 eV per At atom, lowered KAtF₄'s by as much, and narrowed the astatides' gaps by up to 0.9 eV.", "Its Eu has a moment of about 6 μB, which marks it as trivalent, or nearly so. The real trivalent ion has no moment in its ground state, since its orbital moment, which is left out here, cancels its spin. r²SCAN+U also puts its one empty majority-spin 4f level at or just above the Fermi level, which closes any real gap or makes it far too narrow.", "A distortion to a lower symmetry strains the crystal by up to 0.9% and shifts atoms by up to 0.02 Å, which is averaged out in the structure that is given."]}, "run_times": {"this_property": ["HSE06 single point with band energies, 4 runs (9 atoms, 4×4×4 k-mesh, spin-polarised): from 55 s (bands at 17 k-points) to 1.8 min (bands at 5 k-points) on 16 vCPUs, summing to 5.5 min."]}}